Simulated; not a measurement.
{"formula": "Ca(OH)2", "space_group": "P-3m1", "property": "the optical frequencies, with the atoms that move in each", "method": {"name": "lattice dynamics at Γ, starting from the crystal as relaxed in LAK", "program": "VASP 6.6.1", "run_in": "LAK", "as_run": ["VASP calculated the vibrations at Γ from displacements in LAK, for the relaxed crystal."], "in_general": "The harmonic frequencies at the zone centre of the primitive cell are calculated in the ground state's own method and magnetic order, for a metal or an insulator. They leave out the longitudinal shift, anharmonicity and the rest of the zone, so they can't show that a crystal is stable. Against 15 or more crystals' measurements, r²SCAN's and HSE06's highest frequency was typically 2 or 3% off, more if soft. Our DFT code gives the force constants, or VASP the forces on displaced atoms, from which our own scripts take them. The scripts impose the crystal's symmetry and the acoustic sum rule, and find the modes."}, "notes": ["VASP calculated the vibrations at Γ from displacements in LAK, for the relaxed crystal."], "values": {"lowest_optical_vibration_at_Γ_in_cm⁻¹": 259, "highest_vibration_at_Γ_without_the_longitudinal_shift_in_cm⁻¹": 3807}, "structure": {"cell": {"a": 3.597, "c": 4.82}, "sites": [["Ca", "1a", 0, 0, 0], ["O", "2d", "1/3", "2/3", 0.2375], ["H", "2d", "1/3", "2/3", 0.4371]], "relaxed_in": "LAK", "starting_structure": "a measured one from the Crystallography Open Database"}, "notes_on_the_results": {"notes": ["Optical vibrations at Γ in cm⁻¹, each with the element that has the largest share of its kinetic energy: 259 (×2, 99% O), 287 (×2, 55% O), 350 (×2, 88% H), 352 (51% O), 377 (94% O), 707 (×2, 99% H), 3797 (94% H), 3807 (94% H). In a polar crystal these are the transverse frequencies.", "Each element's frequency in cm⁻¹, if one of its atoms moved in every primitive cell, all in step, with the other atoms held, as a root mean square over sites and directions: Ca 217, O 592 and H 2178. That leaves out the forces between an atom and its own copies, the nearest 3.6 Å away, so an atom that moved alone could be far faster. The root mean square of all the frequencies at Γ, with the three acoustic ones as zero, is 1431 cm⁻¹."]}, "run_times": {"this_calculation": ["VASP, LAK forces in one displaced cell for Γ phonons, 5 runs (5 atoms, 240 k-points): 20 to 24 s each on 16 vCPUs, summing to 1.9 min."]}}